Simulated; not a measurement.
{"formula": "Cs2RbI3", "space_group": "P-3m1", "property": "refractive index and optical absorption", "method": {"name": "r²SCAN with spin–orbit coupling, by independent particles, with the shift that would give HSE06's gap without the coupling, and without excitons, local fields or phonons", "program": "dft", "known_error": "In our tests it missed 15 measured gaps of compounds of Tl, Pb or Bi by 0.4 eV on average, mostly too low, and eight refractive indices were 4% too high."}, "notes": ["Each transition is smeared by 0.1 eV, which limits how well an onset is placed.", "The onsets rest on HSE06's gap, which is too narrow in such halides, and leave out excitons, which lower a real edge and so take back part of that error. In our tests on five, that gap lay from 1.5 eV under the measured edge of absorption to 0.3 above it.", "The remaining notes are on the crystal's structure and ground state.", "The gap of a halide in r²SCAN+rVV10 is typically 25 to 35% too narrow, by our tests.", "With spin–orbit coupling a gap in r²SCAN+rVV10 is usually too narrow, so it needn't be nearer the real one than the gap without."], "values": {"refractive_index_at_long_wavelengths": 1.7, "electronic_permittivity": 2.89, "refractive_index_at_589_nm": 1.74, "birefringence_at_long_wavelengths": 0.002, "birefringence_at_589_nm": 0.002, "abbe_number": 26, "onset_of_direct_absorption_at_1_per_μm_eV": 4.67, "onset_above_band_gap_eV": 0.03, "onset_of_direct_absorption_at_10_per_μm_eV": 5.25, "direct_absorption_at_589_nm_per_μm": 0, "efficiency_of_an_ideal_solar_cell_0.5_μm_thick_by_direct_absorption_percent": 0.0}, "structure": {"cell": {"a": 5.327, "c": 13.129}, "sites": [["Cs", "2d", "1/3", "2/3", 0.3269], ["Rb", "1a", 0, 0, 0], ["I", "1b", 0, 0, 0.5], ["I", "2d", "1/3", "2/3", 0.8465]], "relaxed_in": "r²SCAN+rVV10", "starting_structure": "a calculated one from the Open Quantum Materials Database"}, "ground_state": {"method": "r²SCAN+rVV10", "program": "dft", "energy_above_hull_meV_per_atom": 29, "magnetic_order": "none"}, "notes_on_the_results": {"notes": ["Every transition is moved up by 0.41 eV, which without the coupling would make the least direct gap 4.95 eV, as in HSE06. The coupling narrows r²SCAN's least direct gap by 0.31 eV, to 4.23 eV, which the shift makes 4.64 eV. It narrows r²SCAN's band gap by 0.31 eV, and the same change turns the 4.95 eV in HSE06 into 4.64 eV.", "The polarisations' onsets lie close together: their spread, from where one reaches 1 per μm to where all do, is 0.01 eV.", "Up to 12 eV, the mean ε₂, smoothed by 0.1 eV, has peaks of 3.7 at 6.8 eV and 4.4 at 8.2 eV.", "Without the coupling, by the same functional and shift, absorption would reach 1 per μm at 4.95 eV, which is at its band gap of 4.95 eV; the index at 589 nm would be 1.73; the Abbe number would be 27.1; a film's efficiency would be 0.0%."]}, "run_times": {"this_property": ["r²SCAN single point, 2 runs (6 atoms): 5 s (36 k-points) and 8 s (144 k-points) on 4 vCPUs (Intel Xeon).", "r²SCAN single point with band energies, 2 runs (6 atoms, 36 k-points): 12 s (bands at 51 k-points) and 12 s (bands at 3 k-points) on 4 vCPUs (Intel Xeon).", "HSE06 single point with band energies (6 atoms, 36 k-points, bands at 3 k-points): 11 s on 16 vCPUs (AMD EPYC).", "r²SCAN+SOC single point with band energies (6 atoms, 36 k-points, with a search for the band edges over many further k-points): 11 s on 16 vCPUs (Intel Xeon).", "r²SCAN+SOC single point with independent-particle optics (6 atoms, 75 k-points, 4,800-point k-mesh for the optics, 184 bands): 5.7 min on 16 vCPUs (AMD EPYC).", "r²SCAN single point with independent-particle optics (6 atoms, 75 k-points, 4,800-point k-mesh for the optics, 92 bands): 76 s on 16 vCPUs (Intel Xeon).", "r²SCAN single point with independent-particle optics (6 atoms, 81 k-points, 92 bands, k·p interpolation between the k-points): 42 s on 4 vCPUs (Intel Xeon).", "Together these used 2.0 vCPU-hours."]}}